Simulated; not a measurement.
{"formula": "Rb6SnF12", "space_group": "R-3", "property": "plasma frequency and Fermi velocity", "method": {"name": "r²SCAN", "program": "The DFT code and BoltzTraP2 26.3.1", "known_error": "In our tests on 28 metals, its plasma frequencies missed the measured ones by 13% in the median and were mostly too high, most of all in the magnets Fe and FeSn, at 1.7 and 2.6 times the measured."}, "notes": ["BoltzTraP2 interpolated the bands from 244 irreducible k-points. The sums over the Fermi surface are at 300 K, without spin–orbit coupling. The plasma frequency is Drude's, unscreened. All electrons are taken to have one mean free path λ, which isn't calculated. Correlations that make electrons heavier are left out.", "These are the figures of the magnetic order that is given, and can change much with that order.", "The remaining notes are on the crystal's structure and ground state.", "r²SCAN can give a metal moments that are too large, or that the real one lacks, and can choose the wrong order."], "caution": "Some of these results are doubtful; see the notes after them.", "structure": {"cell": {"a": 11.566, "c": 10.852}, "sites": [["Rb", "18f", 0.0689, 0.4791, 0.3191], ["Sn", "3a", 0, 0, 0], ["F", "18f", 0.0416, 0.1584, 0.8984], ["F", "18f", 0.0761, 0.2568, 0.3955]], "relaxed_in": "r²SCAN", "starting_structure": "a calculated one from the Alexandria database"}, "values": {"plasma_frequency_eV": 0.16, "rms_fermi_velocity_1e5_m_per_s": 0.14, "resistivity_times_mean_free_path_1e-16_ohm_m2": 283, "lowest_plasma_frequency_eV": 0.14, "highest_plasma_frequency_eV": 0.18, "resistivity_times_mean_free_path_along_best_axis_1e-16_ohm_m2": 258, "resistivity_times_mean_free_path_along_worst_axis_1e-16_ohm_m2": 350, "spin_polarisation_of_current_percent": -100}, "ground_state": {"method": "r²SCAN", "program": "dft", "energy_above_hull_meV_per_atom": 69, "magnetic_order": "ferromagnetic", "kind_of_order_is_decided_in_this_method": false}, "notes_on_the_results": {"notes": ["The plasma frequency is 0.18 eV in the ab plane and 0.14 along c, with a root mean square of 0.16.", "The resistivity times λ is 258 × 10⁻¹⁶ Ω m² in the ab plane and 350 along c, with a harmonic mean of 283.", "The mean plasma frequency is 0.00 eV for the majority spin and 0.16 eV for the minority spin, which add in squares. In these sums the two spins have 0.00 and 1.09 states per eV and atom. With one relaxation time, the current's spin polarisation is 100%, in favour of the minority spin.", "A plasma frequency under 0.2 eV may be mostly the k-mesh's noise.", "The remaining notes are on the crystal's structure and ground state.", "The magnetic order is undecided, since the lowest states are too close to rank with confidence.", "The ground state's Fermi level lies less than 0.1 eV above a gap of about 1.1 eV, with 1 electron between them for every 19 atoms, and less than 0.1 eV below a gap of about 4.6 eV, with 2 holes between them for every 19 atoms. The crystal's carriers and moments are those of holes in its anions' p bands. A functional without exact exchange spreads such holes too far, and so can a hybrid on the same symmetric structure. A real crystal would probably trap them, on single anions or in bonds between two, and not be a magnetic metal."]}, "run_times": {"this_property": ["r²SCAN single point with band energies, 5 runs (19 atoms, 250 k-points, spin-polarised): from 30 s (bands at 244 k-points) to 2.3 min (bands at 320 k-points) on 16 vCPUs, summing to 6.2 min.", "BoltzTraP2, band interpolation and Boltzmann transport, 3 runs (19 atoms, 3 bands): from 2 s (34 irreducible k-points) to 2 s (244 irreducible k-points) on 4 vCPUs (AMD EPYC), summing to 6 s.", "Together these used 1.7 vCPU-hours."]}}